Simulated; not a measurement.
{"formula": "La2MgZnS5", "space_group": "Cmc2_1", "property": "spin–orbit splittings at the band edges", "method": {"name": "r²SCAN with spin–orbit coupling", "program": "dft", "known_error": "In our tests on 11 semiconductors with no atom heavier than tellurium, r²SCAN's split-off energies were typically 5% under the measured ones (in Carrier and Wei, arXiv:cond-mat/0403409), while its gaps are usually too narrow, and its spin splittings have had only one test against measurement (Sakano et al., arXiv:1205.3005)."}, "notes": ["The bands, and so the gap, were made self-consistent with spin–orbit coupling, with no atom moved.", "Coordinates of k are in the reciprocal axes of the conventional cell.", "The remaining notes are on the crystal's structure and ground state.", "The gap in r²SCAN is typically 20 to 30% too narrow, by our tests."], "values": {"r²SCAN_gap_without_the_coupling_eV": 1.57, "r²SCAN_gap_with_the_coupling_eV": 1.55, "valence_top_at": "Γ", "conduction_bottom_at": "zone-boundary point k = (0, 1, 0)", "valence_spin_splitting_meV": 0, "valence_spin_splitting_coefficient_α_eV_Å": "under 0.05", "conduction_spin_splitting_meV": 0, "conduction_spin_splitting_coefficient_α_eV_Å": "under 0.05"}, "structure": {"cell": {"a": 3.962, "b": 16.786, "c": 11.634}, "sites": [["La", "4a", 0, 0.1153, 0], ["La", "4a", 0, 0.1325, 0.3841], ["Mg", "4a", 0, 0.2045, 0.6759], ["Zn", "4a", 0, 0.4448, 0.2333], ["S", "4a", 0, 0.0493, 0.6332], ["S", "4a", 0, 0.2888, 0.0263], ["S", "4a", 0, 0.3123, 0.3279], ["S", "4a", 0, 0.3547, 0.687], ["S", "4a", 0, 0.4968, 0.9119]], "relaxed_in": "r²SCAN", "starting_structure": "a calculated one from the Alexandria database"}, "ground_state": {"method": "r²SCAN", "program": "dft", "energy_above_hull_meV_per_atom": 15, "magnetic_order": "none"}, "notes_on_the_results": {"notes": ["Without the coupling, neither edge is a threefold level that lies clear of the other bands, so no split-off energy is given.", "Spins at the valence edge: the band's two branches lie within 1 meV of each other. Near Γ they have no splitting that is linear in k, or one with a coefficient under 0.05 eV Å. The fit gives about 0.010, which is too small to be resolved here.", "Spins at the conduction edge: the band's two branches lie within 1 meV of each other. Near the zone-boundary point k = (0, 1, 0) they have no splitting that is linear in k, or one with a coefficient under 0.05 eV Å. The fit gives about 0.006, which is too small to be resolved here."]}, "run_times": {"this_property": ["r²SCAN+SOC single point with band energies (18 atoms, 24 k-points, with a search for the band edges over many further k-points): 79 s on 16 vCPUs (AMD EPYC)."]}}